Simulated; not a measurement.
{"formula": "ZnFe(PO4)2", "space_group": "P2_1/m", "property": "relaxed structure and formation energy", "method": {"name": "r²SCAN+U (U = 2.5 eV on Fe)", "program": "dft", "known_error": "On oxides and halides with a U in our tests, it missed measured formation enthalpies by 0.03 eV per atom and volumes by 1% on average. Its competing phases and elements may have used one too. Put on one zero, their energies agreed within 0.13 meV per atom in nine of ten, but about one magnetic run in fifty ended in another state."}, "notes": ["A learned potential took the relaxation's first steps, and DFT finished it. No distortion of lower symmetry was looked for, except any that an order of spins or orbitals brings, so the crystal may be unstable against one.", "The hull is built from a list of measured and predicted phases of these elements, in the same method. Most of those were relaxed by a learned potential and then loosely by DFT, which in a few left the potential's cell as it was.", "The energies of the metals with a U, and of O₂, F₂ and Cl₂, each have a shift that is fitted to measured formation enthalpies.", "The states at the Fermi level are averaged over about 0.1 eV.", "A label such as P1 counts that element's sites, in the structure's order.", "The formation energy is relative to hcp Zn, Fe's fitted energy, black P (measured enthalpies usually start from red P or else from white P, which lies higher) and O₂'s fitted energy.", "r²SCAN+U can choose the wrong magnetic order, or give one to a crystal that really has none."], "caution": "Some of these results are doubtful; see the notes after them.", "structure": {"cell": {"a": 4.802, "b": 5.834, "c": 9.756, "beta": 90.25}, "sites": [["Zn", "2e", 0.0822, 0.25, 0.2188], ["Fe", "2e", 0.4352, 0.25, 0.7219], ["P", "2e", 0.6031, 0.25, 0.407], ["P", "2e", 0.8819, 0.25, 0.9059], ["O", "2e", 0.1935, 0.25, 0.8772], ["O", "2e", 0.2898, 0.25, 0.3889], ["O", "2e", 0.6672, 0.25, 0.5612], ["O", "2e", 0.8397, 0.25, 0.0596], ["O", "4f", 0.2725, 0.5478, 0.166], ["O", "4f", 0.2548, 0.541, 0.6629]], "relaxed_in": "r²SCAN+U (U = 2.5 eV on Fe)", "before_relaxation": {"source": "a calculated one from the Alexandria database", "space_group": "P2_1/m", "cell": {"a": 4.917, "b": 5.946, "c": 9.972, "beta": 90.51}, "sites": [["Zn", "2e", 0.077, 0.25, 0.2165], ["Fe", "2e", 0.4462, 0.25, 0.7234], ["P", "2e", 0.5969, 0.25, 0.4033], ["P", "2e", 0.8915, 0.25, 0.9038], ["O", "2e", 0.1953, 0.25, 0.8737], ["O", "2e", 0.2862, 0.25, 0.3848], ["O", "2e", 0.657, 0.25, 0.5555], ["O", "2e", 0.8456, 0.25, 0.0551], ["O", "4f", 0.2647, 0.5508, 0.1674], ["O", "4f", 0.2659, 0.5432, 0.6655]]}}, "values": {"formation_energy_eV_per_atom": -2.044, "energy_above_hull_meV_per_atom": 101, "band_gap_eV": 0.0, "states_at_fermi_level_per_eV_per_atom": 0.25, "unenhanced_sommerfeld_coefficient_mJ_per_K2_per_mol_of_atoms": 0.58, "density_g_per_cm3": 3.78, "volume_Å3_per_atom": 11.39, "magnetic_order": "ferromagnetic", "kind_of_order_is_decided_in_this_method": true, "net_moment_μB_per_formula_unit": 4.0, "dimensions_of_bonding": 3, "is_polar": false, "nearest_neighbours_Å": {"P–O": 1.51, "Fe–O": 1.91, "Zn–O": 1.93}, "neighbours": {"Zn": "6 O (4 at 1.93 to 2.03 and 2 at 2.33 Å) [ZnO₆ octahedron, uneven bonds, angles 63 to 118°]", "Fe": "6 O at 1.91 to 2.13 Å [FeO₆ octahedron, uneven bonds, angles 67 to 117°]", "P1 and P2": "4 O at 1.51 to 1.56 Å", "O1 and O3": "1 P at 1.52 to 1.54 Å and 1 Fe at 1.91 to 1.93 Å (P–O–Fe 133 to 138°)", "O2 and O4": "1 P at 1.51 Å and 1 Zn at 1.93 to 1.94 Å (P–O–Zn 128 to 135°)", "O5": "1 P at 1.56 Å, 1 Zn at 2.03 Å and 1 Fe at 2.13 Å", "O6": "1 P at 1.56 Å, 1 Fe at 1.99 Å (P–O–Fe 127°) and 1 Zn at 2.33 Å"}, "shortest_distances_of_other_pairs_Å": {"Zn–Fe": 3.77}, "lowest_mixture_of_other_formulas": [{"formula": "FePO4", "space_group": "P-1", "share_of_atoms": 0.5, "formation_energy_eV_per_atom": -2.197, "structure_is_from": "the Materials Project"}, {"formula": "Zn2P2O7", "space_group": "Pbcm", "share_of_atoms": 0.458, "formation_energy_eV_per_atom": -2.282, "structure_is_from": "the Materials Project"}, {"formula": "O2", "share_of_atoms": 0.042}], "energy_above_that_mixture_meV_per_atom": 101}, "notes_on_the_results": {"notes": ["Through its 6 O, Zn shares an edge with 1 P, and corners with 4 Fe and 4 P. Through its 6 O, Fe shares an edge with 1 P, and corners with 4 Zn and 4 P. Through its 4 O, P1 shares an edge with 1 Zn, and corners with 1 Zn and 3 Fe. Through its 4 O, P2 shares an edge with 1 Fe, and corners with 3 Zn and 1 Fe.", "The FePO₄ in the mixture lies 17 meV per atom below a measured form, which is in space group P3_121 (COD 1518115).", "The Zn₂P₂O₇ in the mixture lies 3 meV per atom below a measured form, which is in space group C2/c (COD 2310787).", "No other structure of this formula was found to lie lower.", "Occupations of the d shells' natural orbitals, out of 1 for each spin, with U = 2.5 eV on Fe: Fe, majority 0.99 × 3, 0.98, 0.94 and minority 0.25, 0.22, 0.11 × 2, 0.09.", "The electrons with a U may settle in several states, and this is the lowest that a search found in this cell.", "Its Fermi level lies about 0.4 eV below a gap of about 2.1 eV, with 2 holes between them for every 24 atoms.", "The crystal comes out as a metal with its U, which suits insulators: a U favours moments, and an order of charges or orbitals that would open a gap can be missed."]}, "run_times": {"relaxation_and_ground_state": ["The learned potential PET-OMat, first guess at the structure, which DFT may not use (24 atoms): 10 s on 4 vCPUs (Intel Xeon).", "r²SCAN+U single point, 5 runs (24 atoms, spin-polarised): from 12 s (24 k-points, light settings) to 26 s (36 k-points) on 4 vCPUs (AMD EPYC), summing to 1.7 min.", "r²SCAN+U single point, 18 runs (spin-polarised): from 14 s (24 atoms, 120 k-points, light settings) to 6.1 min (96 atoms, 144 k-points) on 16 vCPUs (AMD EPYC), summing to 17 min.", "r²SCAN+U search for the lowest filling of the orbitals, 2 runs (24 atoms, 12 k-points, spin-polarised, light settings): 17 to 19 s each on 4 vCPUs (AMD EPYC).", "r²SCAN+U relaxation, 4 runs (spin-polarised): from 52 s (24 atoms, 128 k-points, 8 steps) to 4.8 min (96 atoms, 40 k-points, 6 steps) on 16 vCPUs (AMD EPYC), summing to 8.9 min.", "r²SCAN+U single point (24 atoms, 96 k-points, light settings): 14 s on 16 vCPUs (AMD EPYC).", "r²SCAN+U single point with band energies, 2 runs (24 atoms, 576 k-points, spin-polarised): 89 s (bands at 29 k-points) and 2.6 min (bands at 241 k-points) on 16 vCPUs (AMD EPYC).", "Together these used 8.1 vCPU-hours."]}}